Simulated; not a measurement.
{"formula": "Ta5NbSn2", "space_group": "P-4m2", "property": "plasma frequency and Fermi velocity", "method": {"name": "r²SCAN", "program": "The DFT code and BoltzTraP2 26.3.1", "known_error": "In our tests on 28 metals, its plasma frequencies missed the measured ones by 13% in the median and were mostly too high, most of all in the magnets Fe and FeSn, at 1.7 and 2.6 times the measured."}, "notes": ["BoltzTraP2 interpolated the bands from 336 irreducible k-points. The sums over the Fermi surface are at 300 K, without spin–orbit coupling. The plasma frequency is Drude's, unscreened. All electrons are taken to have one mean free path λ, which isn't calculated. Correlations that make electrons heavier are left out."], "values": {"plasma_frequency_eV": 3.68, "rms_fermi_velocity_1e5_m_per_s": 2.87, "resistivity_times_mean_free_path_1e-16_ohm_m2": 11.5, "lowest_plasma_frequency_eV": 3.65, "highest_plasma_frequency_eV": 3.69, "resistivity_times_mean_free_path_along_best_axis_1e-16_ohm_m2": 11.3, "resistivity_times_mean_free_path_along_worst_axis_1e-16_ohm_m2": 11.9}, "structure": {"cell": {"a": 5.314, "c": 5.258}, "sites": [["Ta", "1a", 0, 0, 0], ["Ta", "4k", 0.2525, 0.5, 0.2485], ["Nb", "1d", 0, 0, 0.5], ["Sn", "2g", 0, 0.5, 0.7483]], "relaxed_in": "r²SCAN", "starting_structure": "a calculated one from the Open Quantum Materials Database"}, "ground_state": {"method": "r²SCAN", "program": "dft", "energy_above_hull_meV_per_atom": 4, "magnetic_order": "none"}, "notes_on_the_results": {"notes": ["The plasma frequency is 3.69 eV in the ab plane and 3.65 along c, with a root mean square of 3.68. On their own k-mesh, these sums have 1.16 states per eV and atom at the Fermi level.", "The resistivity times λ is 11.3 × 10⁻¹⁶ Ω m² in the ab plane and 11.9 along c, with a harmonic mean of 11.5."]}, "run_times": {"this_property": ["r²SCAN single point with band energies, 2 runs (8 atoms, 288 k-points): 19 s (bands at 60 k-points) and 34 s (bands at 144 k-points) on 4 vCPUs (AMD EPYC).", "r²SCAN single point with band energies, 3 runs (8 atoms, 288 k-points): from 18 s to 25 s (both of those: bands at 320 k-points) on 16 vCPUs, summing to 63 s.", "BoltzTraP2, band interpolation and Boltzmann transport, 3 runs (8 atoms, 10 bands): from 4 s (60 irreducible k-points) to 5 s (336 irreducible k-points) on 4 vCPUs (Intel Xeon), summing to 13 s.", "Together these used 21 vCPU-minutes."]}}